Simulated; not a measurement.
{"formula": "NiCr2TiO6", "space_group": "R3", "property": "effective masses", "method": {"name": "r²SCAN+U without spin–orbit coupling or phonons, as the bare bands' conductivity masses, averaged over each edge's carriers at 300 K", "program": "The DFT code and BoltzTraP2 26.3.1"}, "notes": ["A carrier's mass is the harmonic mean over directions.", "The distance to the next band is the least at one k-point, among the states within 0.1 eV of the edge.", "A density-of-states mass is that of one band with both spins which would hold as many carriers.", "The moments are held in their order, which a real crystal may have lost at 300 K. Another order, even of nearly the same energy, can halve or double a heavy mass.", "These masses can depend strongly on the U, and with the same U two codes differed by a quarter in one of our tests. Real carriers in such a crystal may hop as small polarons, which are left out.", "Coordinates of k are in the reciprocal axes of the conventional cell.", "The remaining notes are on the crystal's structure and ground state.", "In our tests on oxides, the gap in r²SCAN with a U missed measured ones by 0.5 eV on average, and was about as often too wide as too narrow.", "r²SCAN+U can choose the wrong magnetic order, or give one to a crystal that really has none."], "caution": "Some of these results are doubtful; see the notes after them.", "values": {"electron_mass_mₑ": 6.2, "electron_masses_by_direction_mₑ": {"in the ab plane": 6.5, "along c": 5.7}, "electron_density_of_states_mass_mₑ": 13, "effective_density_of_conduction_states_at_300_K_per_cm3": 1.2e+21, "conduction_bottom_at": "near k = (0.03, 0.25, 1.09)", "distance_to_the_next_conduction_band_of_its_spin_eV": 0.0, "distance_to_the_conduction_bottom_of_the_other_spin_eV": 0.01, "hole_mass_mₑ": 7.0, "hole_masses_by_direction_mₑ": {"in the ab plane": 8.6, "along c": 5.2}, "hole_density_of_states_mass_mₑ": 14, "effective_density_of_valence_states_at_300_K_per_cm3": 1.3e+21, "valence_top_at": "near k = (0.2, 0.17, 0.09)", "distance_to_the_next_valence_band_of_its_spin_eV": 0.01, "distance_to_the_valence_top_of_the_other_spin_eV": 0.67}, "structure": {"cell": {"a": 5.01, "c": 13.675}, "sites": [["Ni", "3a", 0, 0, 0], ["Cr", "3a", 0, 0, 0.2029], ["Cr", "3a", 0, 0, 0.6997], ["Ti", "3a", 0, 0, 0.4987], ["O", "9b", 0.0013, 0.3136, 0.1072], ["O", "9b", 0.0416, 0.6777, 0.2697]], "relaxed_in": "r²SCAN+U (U = 2.4 eV on Ni, 1 eV on Cr and 1.4 eV on Ti)", "starting_structure": "a calculated one from the Alexandria database"}, "ground_state": {"method": "r²SCAN+U", "program": "dft", "energy_above_hull_meV_per_atom": 16, "magnetic_order": "ferrimagnetic"}, "notes_on_the_results": {"notes": ["HSE06 puts the conduction bottom at zone-boundary point k = (0, 0.5, 1), so the electrons' masses may differ from these.", "HSE06 puts the valence top at zone-boundary point k = (0, 0.5, 1), so the holes' masses may differ from these."], "on_the_method": {"known_error": "We have no test on magnets or on bands as narrow as its electrons' and holes', whose masses depend strongly on the functional and the U, and whose real carriers often hop as small polarons."}}, "run_times": {"this_property": ["r²SCAN+U single point with band energies, 6 runs (10 atoms, 432 k-points, spin-polarised): from 12 s (bands at 2 k-points) to 30 s (bands at 298 k-points) on 16 vCPUs (AMD EPYC), summing to 2.3 min.", "BoltzTraP2, band interpolation and Boltzmann transport (10 atoms, 10 bands, 547 irreducible k-points): 18 s on 4 vCPUs (AMD EPYC).", "Together these used 39 vCPU-minutes."]}}